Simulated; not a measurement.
{"material": "amorphous SiO₂/largely crystalline HfO₂ with an oxide layer of 50% Cs and 50% Nb", "family": "dipole layers between amorphous silica and largely crystalline hafnia", "design": {"dopant": "Cs", "codopant": "Nb", "share": 50}, "added_cations_1e14_per_cm2": {"Cs": 3.63, "Nb": 3.63}, "method": "Learned potentials made this structure. NEP89 quenched the two films, and PET-MAD relaxed them, and then, with every mass set to 25 u, melted the middle of the stack at 5000 K, held it at 3200 K for 4.5 ps, cooled it to 1400 K in 9 ps and then to 100 K, and relaxed it. r²SCAN at 500 eV (PAW, Γ point, dipole correction) then relaxed it for up to 12 steps, towards 0.12 eV/Å. Atoms tagged 0 stayed where the potentials put them, and those tagged 2 moved as one body. The undoped stacks' and crystalline oxides' values were calculated beforehand in the DFT code, with the same PAW files. A threshold shift is the vacuum step of a blank, which is the same stack with a layer of HfO₂, less this stack's.", "check_against_measurements": "This method missed its check: for six elements, differences between mean shifts were 0.32 V off, where 0.25 was allowed and predicting no change gives 0.44. That supports a large change's direction, and not its size. The other quantities are unchecked. No measured shift was compared for Cs. No measured shift was compared for Nb.", "limits": "There is no silicon channel, gate metal or fixed charge, and the layer was put at the interface by hand. The potentials have no explicit long-range electrostatics. PET-MAD's energies favour large dipoles more than r²SCAN's do, so it probably exaggerates differences between layers. The slab's free faces can set its gap. The melt's height is fixed by an assumed volume for each oxide, which the added thickness mostly repeats.", "note": "This is one small glass. Its step scatters from glass to glass by 0.6 to 1.2 V, depending on the layer, so only the mean of many is a prediction. A state's shares are as the DFT code divides it among the atoms, and another division would give other shares.", "zero_of_the_shifts": "The blank only adds HfO₂ to HfO₂, which should shift nothing, yet its vacuum step lies 0.26 ± 0.05 V from that of the stack with no layer, for an unknown cause. So the zero of these shifts is unsure by about that much, and those from the blank were mostly more negative than the measured ones.", "threshold_shift_of_all_cells_V": {"mean": -1.12, "standard_error": 0.103, "cells": 126, "mean_from_the_stack_with_no_layer": -0.86}, "r2SCAN": {"vacuum_step_hafnia_less_silica_eV": -0.042, "slab_gap_eV": 3.205, "highest_filled_state_shares": {"O": 0.95, "Si": 0.0, "Hf": 0.03, "Cs": 0.01, "Nb": 0.01}, "lowest_empty_state_shares": {"O": 0.32, "Si": 0.0, "Hf": 0.04, "Cs": 0.0, "Nb": 0.64}, "threshold_shift_V": -1.603, "largest_force_left_eV_per_angstrom": 0.096, "dopants": {"Cs": {"effective_coordination_number": 5.59, "oxygen_bond_angstrom": 3.21, "share_of_its_oxygens_on_Si": 0.42, "share_of_its_oxygens_on_Hf": 0.42}, "Nb": {"effective_coordination_number": 4.82, "oxygen_bond_angstrom": 1.941, "share_of_its_oxygens_on_Si": 0.05, "share_of_its_oxygens_on_Hf": 0.74}}, "Si_O_Si_bridges": 47, "oxygens_on_one_Si": 2, "O_O_bonds": 0}, "structure_from_the_learned_potentials": {"cell_angstrom": [10.5, 10.5, 30.0], "elements": "O O O O O O Si Si Si O O O Si O Si Si Si Si O O O O O Si O O O Si O O Si O O O Si O O O Si O O Si O O O O O Si Si O Si O O O O O Si O O Si O Si O Si Si Si O O Si O O O O Hf Hf O Hf Hf O O Hf O O O Hf O O O O O O O Hf O Hf O O O O O Hf Hf O O O Hf Hf Hf O Hf O Hf O O O Hf O Hf O O O O O Hf O O O O O Hf O O Hf O Hf O O O Hf O O Hf Hf O Cs O O O O Nb O O O Cs Nb Cs Nb O O O O O Cs Nb", "tags": "11001100000011010001100001110101101101101100000100001011100001010101011112222112122221212122212121222122211211112112121221211112221211111111221211111111111111111111", "positions_angstrom": [[3.044, 5.518, 10.514], [3.321, 4.424, 12.876], [2.245, 6.961, 5.867], [9.739, 0.756, 5.08], [0.69, 1.181, 10.976], [7.314, 10.169, 9.888], [4.377, 3.445, 6.648], [8.325, 4.834, 6.428], [2.793, 5.748, 6.795], [3.972, 4.904, 6.016], [1.731, 2.239, 8.718], [9.006, 8.667, 5.408], [4.982, 0.283, 11.991], [4.118, 9.473, 12.501], [6.05, 4.673, 8.656], [7.841, 0.368, 11.284], [5.438, 9.182, 6.484], [8.047, 7.608, 6.205], [8.058, 1.578, 6.851], [2.704, 2.76, 11.062], [3.65, 7.99, 10.376], [2.16, 9.079, 7.617], [0.265, 2.458, 6.657], [9.608, 6.411, 8.439], [4.755, 3.789, 8.208], [7.025, 4.029, 9.798], [2.85, 7.07, 12.653], [0.334, 10.128, 11.132], [3.973, 8.956, 5.809], [8.88, 4.378, 11.78], [6.451, 1.424, 6.728], [7.968, 1.968, 11.179], [0.869, 5.42, 12.029], [10.213, 9.863, 7.287], [10.19, 4.889, 11.006], [0.323, 3.682, 10.177], [1.187, 9.284, 5.21], [5.45, 6.052, 9.403], [3.235, 2.781, 12.593], [9.506, 5.06, 7.541], [9.612, 6.068, 10.023], [2.518, 5.568, 12.046], [5.422, 9.258, 8.127], [1.712, 4.614, 7.267], [3.032, 2.526, 6.534], [6.487, 8.022, 6.078], [5.645, 2.652, 6.016], [3.887, 6.55, 9.595], [9.346, 2.083, 5.991], [3.34, 6.514, 8.107], [2.411, 8.58, 6.081], [6.914, 4.845, 7.275], [6.587, 0.033, 12.336], [8.411, 7.38, 7.814], [0.328, 9.44, 9.697], [9.27, 10.126, 11.698], [1.364, 2.451, 10.251], [0.404, 7.352, 8.21], [8.251, 6.157, 5.491], [1.647, 2.975, 7.289], [6.047, 0.08, 5.925], [2.99, 8.494, 11.826], [5.942, 1.275, 8.261], [7.458, 3.551, 11.352], [10.173, 9.781, 5.666], [5.864, 10.445, 9.16], [8.738, 3.546, 5.507], [4.821, 0.241, 10.367], [0.667, 8.96, 8.231], [6.436, 3.93, 12.457], [1.548, 9.281, 11.862], [4.483, 1.694, 12.612], [7.107, 4.228, 19.326], [1.978, 4.362, 23.388], [8.976, 4.355, 23.394], [0.227, 0.22, 23.096], [0.232, 6.945, 24.489], [7.298, 7.936, 20.73], [6.881, 6.621, 19.062], [7.23, 5.47, 23.109], [0.31, 3.084, 17.56], [7.23, 0.221, 23.103], [5.481, 5.801, 24.92], [0.211, 2.942, 22.905], [3.728, 1.692, 24.489], [8.971, 1.538, 21.06], [1.977, 0.552, 24.906], [1.649, 9.281, 17.581], [5.475, 2.99, 24.873], [9.212, 9.888, 17.534], [1.987, 8.245, 24.852], [3.746, 8.194, 22.9], [0.223, 1.693, 24.488], [3.685, 4.205, 19.537], [3.736, 6.947, 24.488], [4.331, 1.833, 18.864], [8.982, 8.242, 24.866], [5.451, 1.564, 21.164], [1.982, 5.805, 24.912], [1.97, 2.992, 24.855], [5.482, 9.607, 23.384], [0.104, 2.822, 20.798], [8.978, 0.547, 24.914], [3.731, 0.221, 23.094], [5.486, 8.243, 24.864], [5.572, 0.222, 19.694], [3.72, 8.086, 20.77], [5.481, 4.356, 23.396], [1.922, 4.081, 21.285], [2.008, 0.073, 19.022], [2.087, 4.275, 17.529], [1.995, 5.51, 19.622], [5.473, 0.547, 24.912], [7.137, 9.404, 19.347], [2.094, 9.328, 21.204], [7.226, 1.693, 24.496], [2.058, 1.582, 17.546], [8.977, 9.606, 23.387], [2.021, 6.8, 21.154], [8.985, 5.8, 24.918], [3.736, 2.942, 22.907], [5.081, 4.499, 17.492], [3.734, 5.469, 23.104], [0.31, 8.045, 20.766], [3.841, 9.639, 19.26], [5.506, 4.142, 21.233], [0.836, 7.097, 18.946], [8.969, 2.99, 24.872], [7.224, 2.94, 22.911], [1.98, 9.611, 23.38], [7.198, 1.423, 19.184], [0.228, 5.468, 23.103], [3.684, 2.684, 20.85], [0.227, 9.703, 19.614], [8.87, 0.138, 19.472], [0.205, 4.391, 19.376], [9.146, 6.896, 17.568], [8.894, 9.295, 21.231], [8.786, 5.484, 18.863], [5.497, 6.763, 21.092], [0.226, 8.192, 22.903], [7.234, 6.947, 24.495], [7.289, 2.782, 20.782], [7.236, 8.191, 22.906], [7.083, 2.465, 15.703], [1.994, 1.639, 20.515], [9.068, 6.849, 20.506], [10.264, 1.771, 18.948], [8.942, 4.051, 21.256], [2.098, 1.509, 15.454], [9.16, 4.128, 17.314], [0.187, 8.049, 15.633], [0.342, 2.288, 15.713], [6.834, 6.967, 11.904], [10.396, 8.428, 17.33], [3.475, 7.652, 16.14], [5.48, 5.444, 19.671], [3.826, 6.642, 19.215], [2.163, 2.269, 13.645], [2.295, 10.334, 15.078], [3.858, 2.446, 15.881], [5.456, 9.323, 21.254], [9.703, 5.569, 14.83], [3.766, 3.25, 17.597]]}, "structure_after_r2SCAN": {"cell_angstrom": [10.5, 10.5, 30.0], "elements": "O O O O O O Si Si Si O O O Si O Si Si Si Si O O O O O Si O O O Si O O Si O O O Si O O O Si O O Si O O O O O Si Si O Si O O O O O Si O O Si O Si O Si Si Si O O Si O O O O Hf Hf O Hf Hf O O Hf O O O Hf O O O O O O O Hf O Hf O O O O O Hf Hf O O O Hf Hf Hf O Hf O Hf O O O Hf O Hf O O O O O Hf O O O O O Hf O O Hf O Hf O O O Hf O O Hf Hf O Cs O O O O Nb O O O Cs Nb Cs Nb O O O O O Cs Nb", "tags": "11001100000011010001100001110101101101101100000100001011100001010101011112222112122221212122212121222122211211112112121221211112221211111111221211111111111111111111", "positions_angstrom": [[3.065, 5.45, 10.539], [3.18, 4.331, 12.95], [2.245, 6.961, 5.867], [9.739, 0.756, 5.08], [0.636, 1.129, 10.935], [7.277, 10.154, 9.896], [4.377, 3.445, 6.648], [8.325, 4.834, 6.428], [2.793, 5.748, 6.795], [3.972, 4.904, 6.016], [1.731, 2.239, 8.718], [9.006, 8.667, 5.408], [4.915, 0.249, 11.99], [4.075, 9.412, 12.481], [6.05, 4.673, 8.656], [7.793, 0.332, 11.301], [5.438, 9.182, 6.484], [8.047, 7.608, 6.205], [8.058, 1.578, 6.851], [2.594, 2.744, 11.107], [3.588, 7.942, 10.372], [2.16, 9.079, 7.617], [0.265, 2.458, 6.657], [9.608, 6.411, 8.439], [4.755, 3.789, 8.208], [7.035, 3.975, 9.743], [2.804, 7.001, 12.641], [0.277, 10.082, 11.132], [3.973, 8.956, 5.809], [8.81, 4.349, 11.748], [6.451, 1.424, 6.728], [7.94, 1.929, 11.166], [0.821, 5.356, 11.99], [10.213, 9.863, 7.287], [10.127, 4.849, 10.982], [0.231, 3.628, 10.143], [1.187, 9.284, 5.21], [5.444, 6.027, 9.428], [3.065, 2.672, 12.659], [9.506, 5.06, 7.541], [9.606, 6.051, 10.009], [2.46, 5.487, 12.049], [5.422, 9.258, 8.127], [1.712, 4.614, 7.267], [3.032, 2.526, 6.534], [6.487, 8.022, 6.078], [5.645, 2.652, 6.016], [3.876, 6.507, 9.61], [9.346, 2.083, 5.991], [3.34, 6.514, 8.107], [2.411, 8.58, 6.081], [6.914, 4.845, 7.275], [6.522, 0.032, 12.342], [8.411, 7.38, 7.814], [0.274, 9.412, 9.688], [9.223, 10.097, 11.71], [1.294, 2.418, 10.242], [0.404, 7.352, 8.21], [8.251, 6.157, 5.491], [1.647, 2.975, 7.289], [6.047, 0.08, 5.925], [2.932, 8.438, 11.824], [5.942, 1.275, 8.261], [7.418, 3.502, 11.299], [10.173, 9.781, 5.666], [5.842, 10.445, 9.166], [8.738, 3.546, 5.507], [4.782, 0.238, 10.36], [0.667, 8.96, 8.231], [6.346, 3.856, 12.367], [1.495, 9.222, 11.838], [4.342, 1.616, 12.643], [6.506, 3.461, 19.263], [1.37, 3.602, 23.319], [8.367, 3.595, 23.325], [-0.382, -0.54, 23.027], [-0.376, 6.185, 24.42], [6.692, 7.183, 20.673], [6.315, 5.863, 19.033], [6.622, 4.711, 23.04], [-0.212, 2.381, 17.509], [6.622, -0.538, 23.034], [4.873, 5.041, 24.851], [-0.397, 2.182, 22.836], [3.12, 0.932, 24.42], [8.39, 0.788, 20.956], [1.368, -0.208, 24.837], [1.001, 8.613, 17.438], [4.867, 2.23, 24.804], [8.562, 9.134, 17.445], [1.379, 7.485, 24.783], [3.138, 7.434, 22.832], [-0.385, 0.933, 24.419], [3.075, 3.486, 19.512], [3.128, 6.187, 24.42], [3.79, 1.163, 18.803], [8.374, 7.482, 24.797], [4.855, 0.807, 21.109], [1.374, 5.045, 24.843], [1.362, 2.232, 24.786], [4.874, 8.847, 23.316], [-0.475, 2.068, 20.73], [8.37, -0.213, 24.845], [3.123, -0.538, 23.025], [4.878, 7.483, 24.795], [4.957, -0.524, 19.641], [3.1, 7.365, 20.702], [4.873, 3.596, 23.328], [1.317, 3.329, 21.222], [1.358, -0.635, 18.899], [1.549, 3.594, 17.453], [1.406, 4.795, 19.576], [4.865, -0.213, 24.843], [6.52, 8.649, 19.285], [1.474, 8.587, 21.129], [6.618, 0.933, 24.427], [1.534, 0.919, 17.409], [8.369, 8.846, 23.318], [1.404, 6.06, 21.103], [8.377, 5.04, 24.849], [3.128, 2.183, 22.839], [4.52, 3.913, 17.544], [3.126, 4.709, 23.035], [-0.299, 7.303, 20.703], [3.206, 8.951, 19.18], [4.91, 3.389, 21.157], [0.255, 6.386, 18.866], [8.361, 2.23, 24.803], [6.616, 2.18, 22.842], [1.372, 8.851, 23.312], [6.6, 0.67, 19.106], [-0.38, 4.708, 23.034], [3.09, 1.94, 20.797], [-0.385, 8.941, 19.519], [8.266, -0.633, 19.404], [-0.352, 3.633, 19.3], [8.539, 6.138, 17.542], [8.291, 8.542, 21.154], [8.187, 4.709, 18.842], [4.879, 6.021, 21.023], [-0.382, 7.432, 22.834], [6.626, 6.187, 24.426], [6.696, 2.022, 20.719], [6.628, 7.431, 22.837], [6.706, 1.42, 16.092], [1.408, 0.903, 20.416], [8.48, 6.095, 20.458], [9.735, 0.989, 18.836], [8.349, 3.303, 21.153], [1.648, 1.047, 15.324], [8.58, 3.346, 17.292], [-0.441, 7.266, 15.572], [-0.119, 1.779, 15.565], [6.372, 6.666, 12.541], [9.761, 7.666, 17.267], [2.79, 7.024, 16.08], [4.884, 4.695, 19.614], [3.211, 5.928, 19.162], [1.958, 2.097, 13.643], [1.758, 9.902, 14.808], [3.456, 1.811, 15.876], [4.838, 8.572, 21.177], [9.164, 4.709, 14.802], [3.245, 2.602, 17.573]]}, "run_times": ["melt and quench of 2 cells with the learned potential PET-MAD, 64 runs (164 atoms): 2,175 to 7,073 s each on 4 vCPUs (AMD EPYC, Intel Xeon).", "r²SCAN relaxation, 127 runs (164 atoms): 113 to 1,420 s each on 16 vCPUs (AMD EPYC, Intel Xeon).", "HSE06 single point, 4 runs (164 atoms): 481 to 994 s each on 16 vCPUs (AMD EPYC, Intel Xeon)."]}